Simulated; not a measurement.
{"formula": "C9H6N12S4Zn4", "space_group": "R3m", "property": "dielectric response", "method": {"name": "r²SCAN perturbation theory for the field, and r²SCAN+rVV10 finite displacements for the vibrations, at 0 K", "program": "dft", "known_error": "In our tests against measurements, in r²SCAN, electronic permittivities of main-group and closed-shell compounds were typically 4% too high (65 crystals), but no tested crystal was molecular or hydrogen-bonded."}, "notes": ["Harmonic stretches of bonds to H lie several per cent above the real ones.", "The indices and the reflectance, at normal incidence, hold well below the gap and above the vibrations, and the polarisability is by Clausius and Mossotti's relation. A single permittivity is a mean over directions, and the single index and the reflectance follow from the mean electronic permittivity. The principal indices are listed lowest first, and the birefringence is their spread.", "Tensors have x along a and y in the plane of a and b, and a Born tensor is that of the atom at its site's listed position, with a row for each direction of the field. An element's sites are numbered in the structure's order.", "The listed frequencies are harmonic, at Γ and transverse, with each degenerate set given once. Stability away from Γ wasn't calculated.", "The remaining notes are on the crystal's structure and ground state.", "The gap in r²SCAN+rVV10 is typically 20 to 30% too narrow, by our tests."], "caution": "Some of these results are doubtful; see the notes after them.", "values": {"static_permittivity": null, "electronic_permittivity": 3.19, "ionic_permittivity": null, "refractive_index": 1.79, "principal_refractive_indices": [1.651, 1.851, 1.851], "birefringence": 0.201, "reflectance_below_the_gap": 0.08, "electronic_polarisability_Å3_per_formula_unit": 45.9, "static_permittivity_tensor": null, "electronic_permittivity_tensor": [[3.43, 0, 0], [0, 3.43, 0], [0, 0, 2.73]], "born_charges_e": [{"site": "Zn1", "mean": 2.45, "tensor": [[2.5, 0, 0], [0, 2.5, 0], [0, 0, 2.34]]}, {"site": "Zn2", "mean": 2.06, "tensor": [[2.22, 0.05, 0.09], [0.05, 2.28, -0.05], [0.05, -0.03, 1.67]]}, {"site": "C1", "mean": 0.91, "tensor": [[1.95, -1.2, -0.8], [-1.2, 0.56, 0.46], [-0.92, 0.53, 0.23]]}, {"site": "C2", "mean": 0.38, "tensor": [[0.39, -0.19, 0.09], [-0.32, 0.57, -0.28], [0.08, -0.33, 0.19]]}, {"site": "N1", "mean": -1.41, "tensor": [[-2.22, 0.92, 0.63], [0.92, -1.15, -0.37], [0.74, -0.43, -0.87]]}, {"site": "N2", "mean": -0.93, "tensor": [[-1.19, 0.15, 0.32], [0.15, -1.01, -0.18], [0.46, -0.27, -0.58]]}, {"site": "N3", "mean": -0.69, "tensor": [[-0.5, 0.12, -0.04], [0.32, -1.01, 0.4], [-0.21, 0.4, -0.57]]}, {"site": "H", "mean": 0.21, "tensor": [[0.16, 0.05, 0.02], [-0.02, 0.23, 0.08], [-0.06, 0.11, 0.24]]}, {"site": "S1", "mean": -1.4, "tensor": [[-1.37, 0, 0], [0, -1.37, 0], [0, 0, -1.45]]}, {"site": "S2", "mean": -0.79, "tensor": [[-1.2, 0.43, 0.3], [0.43, -0.7, -0.17], [0.33, -0.19, -0.47]]}], "infrared_active_frequencies_cm-1": [16, 76, 76, 90, 102, 107, 126, 143, 149, 161, 164, 185, 190, 217, 219, 220, 226, 248, 284, 304, 320, 324, 344, 379, 477, 478, 481, 665, 676, 689, 869, 870, 874, 882, 886, 1024, 1024, 1052, 1095, 1099, 1185, 1186, 1238, 1322, 1335, 1338, 1462, 1547, 1549, 2145, 2149, 3245, 3250, 3251], "permittivity_that_each_adds": null, "other_optical_frequencies_cm-1": [92, 97, 148, 158, 232, 261, 476, 683, 865, 1052, 1231, 1324, 1460, 3246], "highest_polar_longitudinal_frequency_cm-1": 3251}, "structure": {"cell": {"a": 13.964, "c": 8.089}, "sites": [["Zn", "3a", 0, 0, 0], ["Zn", "9b", 0.0812, 0.9188, 0.4363], ["C", "9b", 0.1228, 0.8772, 0.8883], ["C", "18c", 0.1113, 0.3744, 0.2948], ["N", "9b", 0.0763, 0.9237, 0.9304], ["N", "9b", 0.1561, 0.8439, 0.3381], ["N", "18c", 0.1856, 0.4692, 0.2292], ["H", "18c", 0.0257, 0.3508, 0.3121], ["S", "3a", 0, 0, 0.2904], ["S", "9b", 0.1862, 0.8138, 0.8251]], "relaxed_in": "r²SCAN+rVV10", "starting_structure": "a measured one from the Crystallography Open Database"}, "ground_state": {"method": "r²SCAN+rVV10", "program": "dft", "energy_above_hull_meV_per_atom": 216, "magnetic_order": "none"}, "notes_on_the_results": {"notes": ["The static permittivity is too unsure to count as a result. A polar vibration, at 16 cm⁻¹, is too near zero to tell whether the crystal would distort, since for such a vibration a real frequency under 28 cm⁻¹ can't be told from an imaginary one. As calculated, the static permittivity would be 7.11 in the plane of a and b and 4.52 along c, with a mean of 6.25. The polar vibrations' mean frequency, weighted by what each adds and taken over inverse squares, is only roughly 22 cm⁻¹.", "The lowest optical vibration's kinetic energy is 32% Zn, 29% N, 26% S and 12% C, and the highest one's 91% H."]}, "run_times": {"this_property": ["r²SCAN+rVV10 finite-difference Γ-point phonons with their ground state (35 atoms, 3×3×3 k-mesh): 3.8 min on 16 vCPUs (AMD EPYC).", "r²SCAN DFPT permittivity and Born charges with their ground state (35 atoms, 3×3×3 k-mesh, further k-points of its own for the field's response): 29 s on 16 vCPUs (AMD EPYC).", "Together these used 69 vCPU-minutes."]}}